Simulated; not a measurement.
{"formula": "Ba4PtSi3", "space_group": "Pmm2", "property": "Bader charges", "method": {"name": "r²SCAN, with Bader's analysis of the density", "program": "our DFT code", "known_error": "In our tests on over 100 crystals, our DFT code's and VASP's mean charges of an element differed by 0.01 e in the median, and by about 0.3 e at most, in perchlorates, where our DFT code's match a calculation with all the electrons."}, "notes": ["Sites are numbered by element in the order of the structure's list, and are given only where an element's atoms differ by 0.05 e or more.", "A Bader charge is not an oxidation state: in a salt it's usually smaller, and in an alloy it also counts how the atoms share the space.", "Our own script averages the atoms' charges, and gives any maximum of the density on a bond between two like atoms of a non-metal or metalloid to those atoms.", "Electrons between the atoms, as in an electride, count as an atom's unless the density has a maximum there.", "The values leave out spin–orbit coupling."], "structure": {"cell": {"a": 4.28, "b": 5.059, "c": 11.71}, "sites": [["Ba", "1a", 0, 0, 0], ["Ba", "1b", 0, 0.5, 0.4944], ["Ba", "1c", 0.5, 0, 0.7132], ["Ba", "1d", 0.5, 0.5, 0.2106], ["Pt", "1a", 0, 0, 0.3068], ["Si", "1b", 0, 0.5, 0.797], ["Si", "1c", 0.5, 0, 0.396], ["Si", "1d", 0.5, 0.5, 0.9129]], "relaxed_in": "r²SCAN", "starting_structure": "a calculated one from the Alexandria database"}, "values": {"mean_charges_e": {"Ba": 1.14, "Pt": -1.93, "Si": -0.87}, "charges_of_unlike_sites_e": {"Si1": -1.14, "Si2": -0.34, "Si3": -1.13}, "mean_basin_volumes_Å3": {"Ba": 30.9, "Pt": 36.2, "Si": 31.3}}, "ground_state": {"method": "r²SCAN", "program": "our DFT code", "energy_above_hull_meV_per_atom": 91, "magnetic_order": "none"}, "run_times": {"this_property": ["Our DFT code, r²SCAN single point with Bader charges (8 atoms, 336 k-points): 35 s on 4 vCPUs (AMD EPYC)."]}}